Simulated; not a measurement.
{"property": "hyperfine couplings of a paramagnetic defect, as ESR and ENDOR would see them", "host": "α-Al₂O₃", "formula": "Al2O3", "defect": "C on a site of O next to Mg on a site of Al", "symbol": "C_O–Mg_Al", "charge": 0, "spin_S": "1/2", "method": "Every coupling is calculated by DFT, and not measured, in the plane-wave PAW program VASP 6.6.1 (a patched build), with the tensors as in Szász, Hornos, Marsman and Gali (Phys. Rev. B 88, 075202). Each is under its method's name: the screened hybrid HSE06; DD-PBE0, an unscreened hybrid with a share of 1/ε∞ = 0.322 of exact exchange (with ε∞ from r²SCAN in our DFT code); the meta-GGA r²SCAN; or the GGA PBEsol. With less exact exchange a trapped carrier tends to spread further. The cell has 190 sites, on r²SCAN's lattice from our DFT code, with the Γ point alone, a cutoff of 405 eV and the PAW files Al_GW, C, Mg_pv and O. The starting structure and the spin came from an earlier search over sites, shapes and spins, in r²SCAN and HSE06 in our DFT code. HSE06 relaxed it at that spin, aiming at forces under 0.05 eV/Å. Each method was then made self-consistent at that one structure and spin, from HSE06's orbitals. The contact term includes VASP's perturbative term for the core's polarisation at C and O, which VASP finds with a GGA's potential in every method. It leaves out the frozen core's polarisation at Al and Mg. The calculation is scalar-relativistic, with no spin–orbit coupling, and so has no g shift and no orbital term. It has no vibrations either. Nuclear spins, moments and abundances are from EasySpin's table, after Stone (IAEA INDC(NDS)-0658 and 0650).", "lab_check": "For nuclei other than transition-metal guests' own, the method passed its check against 73 measured couplings of 45 centres: HSE06's median error in a coupling's size was 7%, with 65 within 30%. DD-PBE0's was 7%, r²SCAN's 10% and PBEsol's 19%. HSE06's median error in 16 measured quadrupole couplings' sizes was 8%, and 58 of 71 centres had the point group of their source's model. Signs weren't checked, and many of the measured values were read from abstracts or from others' tables. Another 8 measured centres have no finished calculation.", "known_error": "In tests in HSE06 on a few centres, the largest coupling of the atom with the most spin changed by up to 7% in a cell twice as large (5 centres, in SiC, AlN, Si₃N₄ and HfO₂), by up to 3% with a higher cutoff and finer grids (9 centres), and by under 1% when relaxed further (10). In the first two of those tests, weaker couplings changed by up to 11% and 6%. All of those were at the Γ point. For five more centres in smaller cells of InGaZnO₄, In₂O₃ and ZnO, three of them at a mean-value point, the higher cutoff and finer grids changed none by over 4%. In narrower gaps the spin reaches further, and the errors are larger: for Se⁺ in Si, in PBEsol, 512 sites on a mesh changed the nearest Si's coupling by about 20%, and a weaker one by over a factor of two. Each PAW file was tested on a few small radicals or free ions, against all-electron X2C in PySCF in the same functional, with the coupling's operator by our own code. Each isotope below has VASP's error in a for the worst test with s-like spin, and for the worst with pure p or d spin, whose a comes from polarisation alone, where there was such a test. Those errors are percentages of the all-electron HSE06 value, and a positive one lies on the side away from zero. With p or d spin, much of r²SCAN's and PBEsol's difference from HSE06 in a is this error in the core's treatment, so b and the atoms' spins compare the functionals more fairly. The field gradients weren't tested in that way. Quadrupole couplings of B, Zn, Ga, Ge and In may be somewhat off. Searching 61 defects again, with three times the random moves, found a lower state at 7 of their 183 stable charges (4%).", "definitions": "Couplings are for H = S·A·I, with the state's whole spin S, and include the sign of the isotope's magnetic moment. The isotropic part a is the contact term. The axial part b is half of the dipolar principal value of largest size, so an axial tensor has a + 2b along its axis and a − b across it. At g = 2, 28.0 MHz splits a line by 1 mT. Vzz is the electric field gradient's principal value of largest size, and η is |Vxx − Vyy|/|Vzz|. In the methods other than HSE06, b and Vzz are from the principal values whose axes lie nearest to HSE06's. An atom's spin is the net spin, in electrons, of all the space that is nearer to it than to any other atom, so a vacancy's is shared among its neighbours. The parts by angular momentum are those within its PAW sphere, which misses much of a diffuse orbital and can take in some of a neighbour's. Places are in Å from the defect's middle. They and the axes are in the Cartesian frame of the primitive cell below. A small v is a vacancy.", "notes": ["The quadrupole coupling of Al may be somewhat too small, through its PAW file."], "structure_in_HSE06": {"in_words": "One C lies 0.59 Å from a 4-fold site of O, with 1 O at 1.57 Å and 3 Al at 1.94 to 2.05 Å. One Mg lies on a 6-fold site of Al, with 5 O at 1.94 to 2.17 Å and 1 C at 2.44 Å. Those two atoms are 2.44 Å apart. Of the host's other atoms, these have drawn apart: Al–O from 1.97 to 2.76 Å.", "atoms_as_element_x_y_z_spin": ["C -0.54 0.60 0.92 0.70", "Mg 0.54 -0.60 -0.92 0.03", "O -0.99 -0.24 2.16 0.03", "O 1.35 -2.16 -1.72 0.00", "Al -1.95 0.79 -0.41 0.00", "O -1.22 -0.44 -1.73 0.01", "O 1.55 0.90 -1.67 0.00", "Al 0.83 -0.56 1.80 0.03", "Al 0.61 2.22 1.42 0.03", "O -0.12 -1.88 0.54 0.06", "O 2.14 -0.56 0.54 0.01", "O -0.87 2.29 2.73 0.06"]}, "spin_on_all_atoms_by_element": {"HSE06": {"Al": 0.07, "C": 0.7, "Mg": 0.03, "O": 0.2}, "DD-PBE0": {"Al": 0.07, "C": 0.71, "Mg": 0.03, "O": 0.19}, "r²SCAN": {"Al": 0.06, "C": 0.7, "Mg": 0.03, "O": 0.21}, "PBEsol": {"Al": 0.08, "C": 0.66, "Mg": 0.03, "O": 0.24}}, "isotopes": {"¹³C": {"I": "1/2", "γ/2π_MHz/T": 10.708, "natural_abundance_percent": 1.07, "tests_on_radicals": {"with s-like spin": {"all_electron_a_in_HSE06_MHz": 288, "VASP's_error_percent": {"HSE06": 1, "r²SCAN": 9, "PBEsol": 5}}, "with pure p spin": {"all_electron_a_in_HSE06_MHz": 83.2, "VASP's_error_percent": {"HSE06": 5, "r²SCAN": 40, "PBEsol": 19}}, "VASP's_error_in_b_in_HSE06_percent": 3}}, "²⁵Mg": {"I": "5/2", "γ/2π_MHz/T": -2.608, "Q_barn": 0.199, "natural_abundance_percent": 10.0, "tests_on_radicals": {"with s-like spin": {"all_electron_a_in_HSE06_MHz": -177, "VASP's_error_percent": {"HSE06": 0, "r²SCAN": -6, "PBEsol": 0}}, "VASP's_error_in_b_in_HSE06_percent": 1}}, "²⁷Al": {"I": "5/2", "γ/2π_MHz/T": 11.103, "Q_barn": 0.1466, "natural_abundance_percent": 100.0, "tests_on_radicals": {"with s-like spin": {"all_electron_a_in_HSE06_MHz": 640, "VASP's_error_percent": {"HSE06": -1, "r²SCAN": -5, "PBEsol": 0}}, "with pure p spin": {"all_electron_a_in_HSE06_MHz": -118, "VASP's_error_percent": {"HSE06": 4, "r²SCAN": 11, "PBEsol": -4}}, "VASP's_error_in_b_in_HSE06_percent": 0}}, "¹⁷O": {"I": "5/2", "γ/2π_MHz/T": -5.774, "Q_barn": -0.0256, "natural_abundance_percent": 0.038, "tests_on_radicals": {"with s-like spin": {"all_electron_a_in_HSE06_MHz": -275, "VASP's_error_percent": {"HSE06": 3, "r²SCAN": 15, "PBEsol": 6}}, "with pure p spin": {"all_electron_a_in_HSE06_MHz": -58.8, "VASP's_error_percent": {"HSE06": 5, "r²SCAN": 69, "PBEsol": 19}}, "VASP's_error_in_b_in_HSE06_percent": 2}}}, "about_the_shells": "No symmetry was imposed on the runs. The approximate point group has those of the crystal's operations that keep the nearby atoms within 0.07 Å (0.2 Å in a flexible network, if its bonds match), and the main spins and their couplings within 15%, in HSE06 or on a mesh if one was run. Spins and tensors are averaged over it, since the supercell and its k-point often have less symmetry than the defect. Where they split like nuclei by more than that, the group found is too low. A shell is the nuclei of one element that lie about as far from the defect's middle and whose principal values match within about 5% of the largest, by symmetry or by chance. Its values are their mean, and its place, neighbours and axis are those of one of them. Only the defect's own atoms, those with the most spin and the most strongly coupled are given, and none that lies nearly as close to the defect's image in the next cell. The values are for one frozen structure, whose spin can be gathered on fewer atoms than ESR finds. A real centre that hops or tunnels between like distortions shows their average, and one on another of the host's sites may differ.", "approximate_point_group": "C1", "shells": [{"nucleus": "¹³C", "count": 1, "role": "the defect's own and the one with the most spin in HSE06", "place_Å": "-0.54 0.60 0.92", "neighbours": "1 O at 1.57 Å and 3 Al at 1.94 to 2.05 Å", "spin_on_each_atom": {"HSE06": 0.704, "DD-PBE0": 0.713, "r²SCAN": 0.7, "PBEsol": 0.659}, "spin_in_its_sphere_in_HSE06": {"s": 0.023, "p": 0.39}, "isotropic_a_MHz": {"HSE06": 64.8, "DD-PBE0": 69.6, "r²SCAN": 130, "PBEsol": 51.1}, "core's_part_of_a_in_HSE06_MHz": -82.0, "axial_b_MHz": {"HSE06": 72.9, "DD-PBE0": 73.5, "r²SCAN": 75.2, "PBEsol": 67.5}, "principal_values_in_HSE06_MHz": [211, -9.48, -6.68], "axis_of_b_in_HSE06": "-0.31 0.86 0.40"}, {"nucleus": "²⁵Mg", "count": 1, "role": "the defect's own", "place_Å": "0.54 -0.60 -0.92", "from_the_nearest_atom_with_the_most_spin_Å": 2.44, "neighbours": "5 O at 1.94 to 2.17 Å", "spin_on_each_atom": {"HSE06": 0.028, "DD-PBE0": 0.029, "r²SCAN": 0.027, "PBEsol": 0.028}, "spin_in_its_sphere_in_HSE06": {"s": 0.001, "p": 0.003, "d": 0.003}, "isotropic_a_MHz": {"HSE06": -1.93, "DD-PBE0": -1.92, "r²SCAN": -1.76, "PBEsol": -2.4}, "axial_b_MHz": {"HSE06": -0.96, "DD-PBE0": -0.97, "r²SCAN": -0.99, "PBEsol": -0.88}, "principal_values_in_HSE06_MHz": [-3.86, -0.98, -0.96], "axis_of_b_in_HSE06": "-0.35 0.61 0.71", "quadrupole_coupling_eQVzz/h_MHz": {"HSE06": 7.66, "DD-PBE0": 7.7, "r²SCAN": 7.59, "PBEsol": 6.93}, "η_in_HSE06": 0.4}, {"nucleus": "²⁷Al", "count": 1, "place_Å": "0.61 2.22 1.42", "from_the_nearest_atom_with_the_most_spin_Å": 2.05, "neighbours": "5 O at 1.85 to 1.98 Å and 1 C at 2.05 Å", "spin_on_each_atom": {"HSE06": 0.033, "DD-PBE0": 0.033, "r²SCAN": 0.03, "PBEsol": 0.033}, "spin_in_its_sphere_in_HSE06": {"s": 0.006, "p": 0.012, "d": 0.007}, "isotropic_a_MHz": {"HSE06": 48.7, "DD-PBE0": 48.8, "r²SCAN": 45.0, "PBEsol": 50.9}, "axial_b_MHz": {"HSE06": 7.32, "DD-PBE0": 7.4, "r²SCAN": 6.99, "PBEsol": 6.96}, "principal_values_in_HSE06_MHz": [63.3, 41.8, 41.0], "axis_of_b_in_HSE06": "0.66 0.69 0.30", "quadrupole_coupling_eQVzz/h_MHz": {"HSE06": -5.03, "DD-PBE0": -5.04, "r²SCAN": -4.94, "PBEsol": -5.09}, "η_in_HSE06": 0.55}, {"nucleus": "¹⁷O", "count": 1, "place_Å": "-0.12 -1.88 0.54", "from_the_nearest_atom_with_the_most_spin_Å": 2.54, "neighbours": "3 Al at 1.82 to 2.06 Å and 1 Mg at 2.05 Å", "spin_on_each_atom": {"HSE06": 0.057, "DD-PBE0": 0.054, "r²SCAN": 0.059, "PBEsol": 0.066}, "spin_in_its_sphere_in_HSE06": {"s": 0.004, "p": 0.044}, "isotropic_a_MHz": {"HSE06": -28.3, "DD-PBE0": -29.2, "r²SCAN": -31.6, "PBEsol": -24.4}, "core's_part_of_a_in_HSE06_MHz": 7.15, "axial_b_MHz": {"HSE06": -9.28, "DD-PBE0": -9.03, "r²SCAN": -9.71, "PBEsol": -10.4}, "principal_values_in_HSE06_MHz": [-46.8, -19.0, -19.0], "axis_of_b_in_HSE06": "0.02 0.98 -0.20", "quadrupole_coupling_eQVzz/h_MHz": {"HSE06": 2.39, "DD-PBE0": 2.41, "r²SCAN": 2.26, "PBEsol": 2.16}, "η_in_HSE06": 0.28}, {"nucleus": "¹⁷O", "count": 1, "place_Å": "-0.87 2.29 2.73", "from_the_nearest_atom_with_the_most_spin_Å": 2.5, "neighbours": "4 Al at 1.83 to 1.98 Å", "spin_on_each_atom": {"HSE06": 0.056, "DD-PBE0": 0.054, "r²SCAN": 0.059, "PBEsol": 0.066}, "spin_in_its_sphere_in_HSE06": {"s": 0.003, "p": 0.045}, "isotropic_a_MHz": {"HSE06": -23.6, "DD-PBE0": -24.7, "r²SCAN": -26.5, "PBEsol": -19.4}, "core's_part_of_a_in_HSE06_MHz": 7.62, "axial_b_MHz": {"HSE06": -9.74, "DD-PBE0": -9.47, "r²SCAN": -10.3, "PBEsol": -10.9}, "principal_values_in_HSE06_MHz": [-43.1, -13.9, -13.8], "axis_of_b_in_HSE06": "-0.22 0.51 0.83", "quadrupole_coupling_eQVzz/h_MHz": {"HSE06": 2.61, "DD-PBE0": 2.66, "r²SCAN": 2.51, "PBEsol": 2.3}, "η_in_HSE06": 0.3}, {"nucleus": "²⁷Al", "count": 1, "place_Å": "-1.95 0.79 -0.41", "from_the_nearest_atom_with_the_most_spin_Å": 1.94, "neighbours": "5 O at 1.87 to 1.98 Å and 1 C at 1.94 Å", "spin_on_each_atom": {"HSE06": 0.0, "DD-PBE0": -0.001, "r²SCAN": -0.003, "PBEsol": 0.002}, "spin_in_its_sphere_in_HSE06": {"s": -0.004, "p": -0.005, "d": 0.002}, "isotropic_a_MHz": {"HSE06": -38.1, "DD-PBE0": -39.6, "r²SCAN": -42.2, "PBEsol": -33.7}, "axial_b_MHz": {"HSE06": -0.47, "DD-PBE0": -0.52, "r²SCAN": -0.64, "PBEsol": -0.39}, "principal_values_in_HSE06_MHz": [-39.0, -37.9, -37.3], "axis_of_b_in_HSE06": "0.98 0.17 0.07", "quadrupole_coupling_eQVzz/h_MHz": {"HSE06": -12.3, "DD-PBE0": -12.4, "r²SCAN": -12.1, "PBEsol": -12.0}, "η_in_HSE06": 0.24}, {"nucleus": "²⁷Al", "count": 1, "place_Å": "0.83 -0.56 1.80", "from_the_nearest_atom_with_the_most_spin_Å": 2.0, "neighbours": "5 O at 1.79 to 2.06 Å and 1 C at 2.00 Å", "spin_on_each_atom": {"HSE06": 0.026, "DD-PBE0": 0.026, "r²SCAN": 0.024, "PBEsol": 0.025}, "spin_in_its_sphere_in_HSE06": {"s": 0.002, "p": 0.008, "d": 0.008}, "isotropic_a_MHz": {"HSE06": 14.9, "DD-PBE0": 15.1, "r²SCAN": 12.4, "PBEsol": 16.5}, "axial_b_MHz": {"HSE06": 5.55, "DD-PBE0": 5.63, "r²SCAN": 5.24, "PBEsol": 5.12}, "principal_values_in_HSE06_MHz": [26.0, 9.46, 9.18], "axis_of_b_in_HSE06": "0.50 -0.53 0.68", "quadrupole_coupling_eQVzz/h_MHz": {"HSE06": -6.67, "DD-PBE0": -6.68, "r²SCAN": -6.53, "PBEsol": -6.75}, "η_in_HSE06": 0.9}, {"nucleus": "²⁷Al", "count": 1, "place_Å": "-1.81 0.91 3.49", "from_the_nearest_atom_with_the_most_spin_Å": 2.88, "neighbours": "6 O at 1.83 to 1.98 Å", "spin_on_each_atom": {"HSE06": 0.006, "DD-PBE0": 0.006, "r²SCAN": 0.006, "PBEsol": 0.007}, "spin_in_its_sphere_in_HSE06": {"s": 0.002, "p": 0.003, "d": 0.001}, "isotropic_a_MHz": {"HSE06": 19.0, "DD-PBE0": 18.2, "r²SCAN": 19.9, "PBEsol": 22.9}, "axial_b_MHz": {"HSE06": 1.68, "DD-PBE0": 1.65, "r²SCAN": 1.7, "PBEsol": 1.81}, "principal_values_in_HSE06_MHz": [22.3, 17.7, 16.9], "axis_of_b_in_HSE06": "-0.45 0.53 0.72", "quadrupole_coupling_eQVzz/h_MHz": {"HSE06": 3.74, "DD-PBE0": 3.78, "r²SCAN": 3.55, "PBEsol": 3.59}, "η_in_HSE06": 0.95}], "agreement_between_methods": {"about": "Each is against HSE06. The overlap is 1 − Σ|s − s′|/Σ(|s| + |s′|) over all atoms, and is 1 where their spins are the same. The counts and the mean are over the shells above that have a principal value of 5 MHz or more in HSE06, and the mean is of the changes' sizes, in the principal value whose axis lies nearest to that of HSE06's largest.", "DD-PBE0": {"overlap_of_the_atoms'_spins": 0.99, "shells_with_the_same_sign_of_a": "7 of 7", "same_strongest_shell": true, "mean_change_in_the_largest_principal_value_percent": 2}, "r²SCAN": {"overlap_of_the_atoms'_spins": 0.99, "shells_with_the_same_sign_of_a": "7 of 7", "same_strongest_shell": true, "mean_change_in_the_largest_principal_value_percent": 12}, "PBEsol": {"overlap_of_the_atoms'_spins": 0.95, "shells_with_the_same_sign_of_a": "7 of 7", "same_strongest_shell": true, "mean_change_in_the_largest_principal_value_percent": 8}}, "host_crystal": {"space_group": "R-3c", "primitive_cell_Å": ["-4.7596 0.0000 0.0000", "2.3798 -4.1219 0.0000", "-2.3798 1.3740 4.3321"], "supercell_matrix": [[-2, -3, -1], [0, 2, -1], [3, 0, -1]], "nearest_image_Å": 12.7}, "run_times": ["a rough start in PBEsol or PBEsol+U, an HSE06 relaxation, and the couplings in HSE06 and then in the three other methods, in VASP (190 atoms): 4,466 s on 16 vCPUs (AMD EPYC)."]}